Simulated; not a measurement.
{"formula": "C6H8BKN4", "space_group": "Cmc2_1", "property": "orbital make-up of the electronic states", "method": {"name": "r²SCAN+rVV10, with Löwdin's projections of the states", "program": "our DFT code", "known_error": "In our tests on 61 crystals, our DFT code and VASP agreed within 0.05 eV on a centre and 1 point on a share nine times in ten, but another choice of orbitals often changes a share by 10 to 60% of itself, and typically moves a centre by 0.1 eV, or by 0.3 for an early metal's d and 0.7 for a metal's p."}, "notes": ["Our DFT code projects the states on free atoms' orbitals, made orthogonal by Löwdin's method, and our own script averages over energy, so counts and shares are approximate.", "A shell's centre is the mean energy of the middle 80% of its filled states, over all its element's atoms, and its marks are the means around their 10% and 90% points. Its count includes its share of the bonds, so a formally empty shell has one too.", "What a shell has below the lowest energy that is counted, as in the 2s bands of N, O and F, is left out, so its count can be short.", "Energies are from the valence-band top, and states are counted down to −12 eV, or −17 for K 3p. A shell may have gaps between its marks, so its centre is a mean and needn't be a level. Weight in a distant band can pull a mark far out, and the centre too.", "The shares of the highest filled and the lowest empty state are means over any states that are degenerate with them. Those within 0.3 eV can differ, since a flatter band nearby can outweigh that state.", "The rest of the states lies in shells that aren't named, such as most elements' outer s, or in no orbital, as between the atoms. Most metals' empty p shells aren't projected on, so their neighbours' counts and shares take in part of that weight.", "The remaining notes are on the crystal's structure and ground state.", "The gap in r²SCAN+rVV10 is typically 20 to 30% too narrow, by our tests."], "values": {"filled_shells": {"K 3p": {"electrons_per_atom": 6.0, "centre_eV": -11.56, "lower_mark_eV": -11.6, "upper_mark_eV": -11.5}, "B 2p": {"electrons_per_atom": 2.1, "centre_eV": -2.92, "lower_mark_eV": -6.9, "upper_mark_eV": -1.3}, "C 2p": {"electrons_per_atom": 2.9, "centre_eV": -3.93, "lower_mark_eV": -8.6, "upper_mark_eV": -0.2}, "N 2p": {"electrons_per_atom": 3.4, "centre_eV": -3.69, "lower_mark_eV": -9.1, "upper_mark_eV": -0.2}, "H 1s": {"electrons_per_atom": 0.8, "centre_eV": -4.92, "lower_mark_eV": -9.0, "upper_mark_eV": -1.6}}, "shares_within_0.3_eV_of_the_valence_band_top_percent": {"C 2p": 58, "N 2p": 35, "H 1s": 3, "B 2p": 2, "the rest": 2}, "shares_within_0.3_eV_of_the_conduction_band_bottom_percent": {"C 2p": 42, "N 2p": 41, "H 1s": 3, "B 2p": 2, "the rest": 11}, "shares_of_the_highest_filled_state_percent": {"C 2p": 65, "N 2p": 34, "the rest": 1}, "shares_of_the_lowest_empty_state_percent": {"C 2p": 42, "N 2p": 38, "H 1s": 4, "B 2p": 2, "the rest": 14}}, "structure": {"cell": {"a": 16.844, "b": 5.745, "c": 8.62}, "sites": [["K", "4a", 0, 0.0418, -0.0046], ["B", "4a", 0, 0.4872, 0.2285], ["C", "8b", 0.1271, 0.434, 0.8969], ["C", "8b", 0.161, 0.1023, 0.7881], ["C", "8b", 0.1828, 0.2571, 0.9065], ["N", "8b", 0.0759, 0.3821, 0.7812], ["N", "8b", 0.0966, 0.1778, 0.7126], ["H", "4a", 0, 0.2953, 0.2868], ["H", "4a", 0, 0.4811, 0.0885], ["H", "8b", 0.12, 0.4101, 0.4655], ["H", "8b", 0.189, 0.059, 0.2539], ["H", "8b", 0.2322, 0.2453, 0.9856]], "relaxed_in": "r²SCAN+rVV10", "starting_structure": "a measured one from the Crystallography Open Database"}, "ground_state": {"method": "r²SCAN+rVV10", "program": "our DFT code", "energy_above_hull_meV_per_atom": 253, "magnetic_order": "none"}, "notes_on_the_results": {"notes": ["The highest energy at which K 3p holds most of the states is −11.48 eV, and the next band begins 1.85 eV above that.", "The remaining notes are on the crystal's structure and ground state.", "Its volume ends 5% smaller than in the measured structure from which it began. The calculation leaves out thermal and zero-point expansion."]}, "run_times": {"this_property": ["Our DFT code, r²SCAN+rVV10 single point with density of states (40 atoms, 75 k-points, 700-point k-mesh for the density of states): 69 s on 16 vCPUs (AMD EPYC)."]}}